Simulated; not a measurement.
{"step": "CH2CC* → CH2* + C2*", "face": "Ti₅Si₃(0001)", "about": "Part of a network of reactions for the thermal atomic layer deposition of Ti5Si3 on itself. The slab was cut from the crystal at rev-vdW-DF2's lattice (a = 7.444, c = 5.105 Å), and is 7.7 Å thick, with its lowest 53% of atoms held and Si and Ti outermost. In rev-vdW-DF2 it had the lowest surface energy of 13 endings of 3 low-index faces that aren't polar, each in its smallest cell, at chemical potentials midway between those of the film's equilibria with its two neighbouring solids. It's a magnet in rev-vdW-DF2, with up to 0.3 μB on an atom, and the learned potentials that proposed its structures take no spin. In rev-vdW-DF2's tests of this slab with Cl, CO and an adatom, a finer k-mesh than the energies' moved an energy of adsorption by up to 0.005 eV (0.2%), and more held layers by 0.08 eV (3.8%), where the percentages are of those energies' mean size. The moments lie in the slab's held underside, and the calculated crystal has none. They vary by a few μB a cell with the method and the k-mesh, at little cost in energy. r²SCAN+rVV10 would make the clean slab a stronger magnet, and 10 meV an atom lower than without spin, but that state isn't used.", "method": "Plane-wave PAW DFT in our DFT code. rev-vdW-DF2 made the structures and vibrations, from starts that learned potentials proposed, and r²SCAN+rVV10, optB88-vdW and RPBE are single points on those structures. optB88-vdW is close kin to rev-vdW-DF2, so their agreement shows little, and RPBE has no dispersion, so it binds large fragments too weakly. A star marks what is adsorbed. Each fragment is alone in its cell on a clean face, where a film that grows is crowded and rough. Energies are electronic, with no zero-point energy unless they say so. The slab is Ti54Si36, with its lowest 48 atoms held, in a cell of 1.44 nm² by 22.5 Å, with a dipole correction. Its k-mesh is 2×2 shifted for structures and 3×3 shifted for energies, which are extrapolated from a Gaussian smearing of 0.2 eV. Each energy had a search for lower electronic states. rev-vdW-DF2's also tested for a magnet, and the other methods have spin only where it found one. Wavenumbers are with the slab held still, so by the reduced mass the stretch of a bond to one of its atoms is too low, by up to about half where that atom is much the lighter. Reactants and products are each at their lowest found, and apart, from runs that aren't among those timed here. Atoms count as bonded within 1.22 times the sum of their covalent radii plus 0.1 Å, and hollows of different stacking aren't told apart.", "search": "The learned potential PET-MAD began 18 scans and 40 guesses with the bonds half made, and refined the lowest, which it also tried at 24 other places. Another learned potential climbed from 32 copies of the lowest tops. DFT tried 2 of the lowest paths, and a lower one may exist. Moves between sites and conformers are taken to be faster than the step. One calculator jumped between all these structures, which is the likely cause of any warning on its trajectory's energy.", "known_errors": ["Against 15 barriers of small molecules on Ru, Rh, Ir and NiAl, derived from measurements (three are those of functionals that match molecular beams, one of them RPBE), the mean absolute error was 0.41 eV (46% of the mean size) in rev-vdW-DF2, 0.50 (55%) in r²SCAN+rVV10, 0.35 (39%) in optB88-vdW and 0.16 (18%) in RPBE. On average rev-vdW-DF2 put the 7 from the gas 0.56 eV (77%) too low, the 5 splittings on the surface 0.29 eV (31%) too low and the 3 recombinations 0.28 eV (22%) too high. In rev-vdW-DF2, 29 differences between them of over 0.2 eV (0.87 on average) were 58% off, and 86% had the right sign. So rev-vdW-DF2 missed our pass mark (0.2 eV and 25%, with differences under 50% off and 85% right in sign). RPBE met it. Trends between faces are barely tested. No measured case had a halogen, a precursor or a large ligand, or was on Mo or a silicide.", "A random 162 steps were searched again on PET-MAD alone, about three times as hard and from another seed. In rev-vdW-DF2 its top was over 0.1 eV lower (about 14% of a typical barrier) in 24, and that much higher in 11. Only 10 of the lower ones were converged saddles that lead to the products, and those were at most 0.5 eV lower.", "As a test of the program alone, VASP made r²SCAN+rVV10 single points on the same structures for 1099 steps of smaller fragments without spin. Its barriers differed from our DFT code's by a mean 0.004 eV (0.6% of their mean size), and by at most 0.03."], "outcome": "The top is a saddle that was converged on DFT's forces, with a negative curvature along its mode. DFT relaxations from its two sides gave the structures before and after it. Those could stop at 0.05 eV/Å, so either may be a shelf and no true minimum.", "top_above_the_reactants_eV": {"rev-vdW-DF2": 1.02, "r²SCAN+rVV10": 1.04, "optB88-vdW": 1.0, "RPBE": 1.09, "range": "0.09 eV, 9% of their mean size (0.04 eV without RPBE)"}, "reaction_energy_eV": {"rev-vdW-DF2": -1.75, "r²SCAN+rVV10": -1.81, "optB88-vdW": -1.64, "RPBE": -1.16, "range": "0.65 eV, 41% of their mean size (0.17 eV without RPBE)", "signs": "agree"}, "rates": {"about": "By transition-state theory, at kT/h over the highest in free energy of the top and the two sides, with no tunnelling, diffusion or count of equivalent paths. Where two fragments meet, a constant is per site, and is to be multiplied by both coverages. The adsorbate's atoms vibrate harmonically on a rigid slab, with imaginary modes and those under 50 cm⁻¹ raised to that, which understates the entropy of what is loosely bound.", "°C": [200, 300, 400], "forward": {"rev-vdW-DF2_zero_point_change_to_the_top_eV": -0.07, "rev-vdW-DF2_prefactor_over_the_top_at_300_°C_per_s": "4.0e+12", "log10_rate_constant_per_s": {"rev-vdW-DF2": [2.4, 4.2, 5.5], "r²SCAN+rVV10": [2.1, 4.0, 5.3], "optB88-vdW": [2.6, 4.4, 5.7], "RPBE": [1.6, 3.6, 4.9], "range": [1.0, 0.8, 0.8], "range_without_RPBE": [0.5, 0.4, 0.4]}}, "backward": {"rev-vdW-DF2_zero_point_change_to_the_top_eV": 0.07, "rev-vdW-DF2_prefactor_over_the_top_at_300_°C_per_s": "2.8e+12", "log10_rate_constant_per_s": {"rev-vdW-DF2": [-17.8, -12.5, -8.8], "r²SCAN+rVV10": [-18.7, -13.3, -9.5], "optB88-vdW": [-16.4, -11.4, -7.9], "RPBE": [-12.3, -8.0, -5.0], "range": [6.4, 5.3, 4.5], "range_without_RPBE": [2.3, 1.9, 1.6]}}}, "in_rev-vdW-DF2": {"apart": {"CH2CC*": "C to 3 Ti; C to 1 Si and 2 Ti; C to 1 Ti", "CH2*": "C to 3 Ti; H to 1 Ti (×2)", "C2*": "C to 1 Si and 3 Ti; C to 6 Ti"}, "along_the_path": {"before": {"eV_against_the_top_on_the_structures_mesh": -0.96, "parting_C2–C3_Å": 1.41, "bonded": "C to 1 Si and 2 Ti; C to 3 Ti; C to 2 Ti"}, "top": {"eV_against_the_top_on_the_structures_mesh": 0.0, "parting_C2–C3_Å": 2.09, "bonded": "C to 1 Si and 2 Ti; C to 3 Ti; C to 1 Si and 1 Ti"}, "after": {"eV_against_the_top_on_the_structures_mesh": -0.34, "parting_C2–C3_Å": 2.81, "bonded": "C to 1 Si and 2 Ti; C to 3 Ti; C to 1 Si and 1 Ti"}}, "at_the_top": {"bonds_to_the_slab_Å": {"C1–Si(s)": [1.86], "C1–Ti(s)": [2.11, 2.13], "C2–Ti(s)": [1.98, 2.16, 2.2], "C3–Si(s)": [1.96], "C3–Ti(s)": [2.23]}, "own_bonds_Å": {"C1–C2": 1.34, "C3–H4": 1.09, "C3–H5": 1.11}, "bader_charge_e": -2.71, "bader_charges_e": {"C1": -1.21, "C2": -0.75, "C3": -0.84, "H4": 0.05, "H5": 0.04}, "work_function_eV": {"clean": 4.54, "with_it": 4.54}, "d_band_centre_of_the_bonded_atoms_when_clean_eV": 0.95, "moment_of_the_cell_μB": {"clean": 2.07, "with_it": 0.8}, "largest_move_of_a_slab_atom_Å": 0.22, "wavenumbers_cm-1": "312i 217 363 401 436 468 494 566 628 726 853 1348 1405 2889 3045", "structure_Å": "C1 0.00 0.00 1.06; C2 1.16 0.66 0.88; C3 1.72 2.52 1.64; H4 0.88 2.37 2.34; H5 2.62 2.82 2.21; Ti(s) 1.23 -1.25 -0.14; Ti(s) -0.49 1.59 -0.24; Si(s) -1.35 -0.82 0.09; Ti(s) 2.65 1.50 -0.11; Si(s) 1.23 3.63 0.10"}}, "doubts": ["Some of these results are doubtful; see the notes after them."], "notes_on_the_results": {"doubts": ["CH2CC* has no spin in r²SCAN+rVV10, which would make the slab a stronger magnet. Its energy includes rev-vdW-DF2's change with spin less the clean slab's, of 0.00 eV.", "CH2CC* had the program's warning on its electronic state: unconfirmed state.", "CH2* has no spin in r²SCAN+rVV10, which would make the slab a stronger magnet. Its energy includes rev-vdW-DF2's change with spin less the clean slab's, of -0.01 eV.", "CH2* had the program's warning on its electronic state: unconfirmed state.", "C2* has no spin in r²SCAN+rVV10, which would make the slab a stronger magnet. Its energy includes rev-vdW-DF2's change with spin less the clean slab's, of -0.02 eV.", "C2* had the program's warning on its electronic state: unconfirmed state.", "C2* has an atom of C sunk below the slab's outer ones, and lies 0.93 eV in rev-vdW-DF2 under its lowest pose without that. Sites under a face weren't sought, so another face's or fragment's may have been missed.", "The top has no spin in r²SCAN+rVV10, which would make the slab a stronger magnet. Its energy includes rev-vdW-DF2's change with spin less the clean slab's, of -0.01 eV.", "The top had the program's warning on its electronic state: unconfirmed state."]}, "run_times": ["a search for a fragment's poses with the learned potential PET-MAD (95 atoms): 710 s on 16 vCPUs (AMD EPYC).", "a search for a step's saddles with the learned potential PET-MAD (95 atoms): 556 s on 16 vCPUs (Intel Xeon).", "rev-vdW-DF2 search for a saddle and its ends in our DFT code, with the learned potential PET-MAD choosing the steps, 2 runs (95 atoms): 1,834 to 1,864 s each on 16 vCPUs (AMD EPYC, Intel Xeon).", "rev-vdW-DF2 relaxation of a slab in our DFT code (90 atoms): 360 s on 16 vCPUs (AMD EPYC).", "rev-vdW-DF2 single point on a slab in our DFT code, with a search for lower electronic states, 5 runs (90 to 95 atoms): 117 to 3,194 s each on 16 vCPUs (AMD EPYC, Intel Xeon).", "r²SCAN+rVV10 single point on a slab in our DFT code, with a search for lower electronic states, 2 runs (90 to 95 atoms): 134 to 187 s each on 16 vCPUs (AMD EPYC).", "optB88-vdW single point on a slab in our DFT code, with a search for lower electronic states, 2 runs (90 to 95 atoms): 1,501 to 1,603 s each on 16 vCPUs (AMD EPYC, Intel Xeon).", "RPBE single point on a slab in our DFT code, with a search for lower electronic states, 2 runs (90 to 95 atoms): 799 to 1,675 s each on 16 vCPUs (AMD EPYC).", "searches for saddles and their ends with a learned potential, and not DFT (95 atoms): 23 s on one shared H100.", "rev-vdW-DF2 force constants of an adsorbate by finite differences in our DFT code (95 atoms): 1,232 s on 16 vCPUs (AMD EPYC)."]}